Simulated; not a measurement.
{"formula": "ZnGeAsP", "space_group": "R3m", "property": "Seebeck coefficient against doping and temperature", "of": {"carriers": "holes"}, "method": {"name": "Boltzmann equation at a constant relaxation time, on r²SCAN's bands with spin–orbit coupling", "program": "The DFT code and BoltzTraP2 26.3.1", "known_error": "In our tests on six undoped semimetals at 300 K, it had the wrong sign in four, and missed the measured coefficients by 9 to 177 μV/K. In later tests with the DFT code on ScAs and WSi₂, whose bands overlap by over 1 eV, it had the right signs, and missed their small coefficients by up to 7 μV/K. In our tests on 18 doped crystals with gaps under 1 eV in r²SCAN, it missed 76 measured coefficients by 24 μV/K in the median, and nine in ten by under 100."}, "notes": ["BoltzTraP2 interpolated the bands from 598 k-points that symmetry leaves distinct, and misses further points near the edges by about 1 meV.", "Each mass is that of one parabolic band with as many holes and the same conductivity or Seebeck coefficient. Those are of the holes alone, and count the undoped crystal's own among them.", "The values without an axis are for grains of all orientations side by side.", "While one sign of carrier conducts, the coefficient depends on how the relaxation time changes with energy, and not on its length. The second set of values has scattering in proportion to the density of states, which in doped crystals missed measurements by more, nearly always falling short, and sometimes had the wrong sign. Among undoped semimetals it had the measured sign in CoSi, NbP, NbAs, TaAs and ScAs, but on r²SCAN's bands not in Fe₂VAl.", "Doping only moves the Fermi level in the static crystal's bands, which is crude at 10²¹ per cm³. Phonon drag and polarons are left out, and whether the crystal can be so doped or so heated isn't calculated."], "caution": "Some of these results are doubtful; see the notes after them.", "structure": {"cell": {"a": 3.927, "c": 19.224}, "sites": [["Zn", "3a", 0, 0, 0], ["Ge", "3a", 0, 0, 0.4774], ["As", "3a", 0, 0, 0.8661], ["P", "3a", 0, 0, 0.3593]], "relaxed_in": "r²SCAN", "starting_structure": "a calculated one from the Alexandria database"}, "values": {"net_doping_per_cm3": [1e+18, 1e+19, 1e+20, 1e+21], "seebeck_coefficient_microvolt_per_K": {"300 K": [-72, -42, 94, 31], "600 K": [-72, -61, 45, 61], "900 K": [-71, -66, -5, 84]}, "seebeck_coefficient_with_scattering_by_density_of_states_microvolt_per_K": {"300 K": [-68, -48, 56, 7], "600 K": [-78, -72, -6, 24], "900 K": [-77, -74, -45, 37]}, "seebeck_coefficient_by_axis_microvolt_per_K": {"a": {"300 K": [-55, -25, 96, 34], "600 K": [-58, -47, 59, 64], "900 K": [-58, -52, 11, 88]}, "c": {"300 K": [-129, -109, 81, 11], "600 K": [-122, -116, -18, 34], "900 K": [-120, -117, -75, 54]}}, "conductivity_over_relaxation_time_1e18_per_ohm_m_s": {"300 K": [4.1, 3.9, 6.7, 53], "600 K": [10, 10, 10, 51], "900 K": [18, 18, 17, 49]}, "conductivity_over_relaxation_time_by_axis_1e18_per_ohm_m_s": {"a": {"300 K": [4.8, 4.6, 8.6, 69], "600 K": [12, 12, 13, 67], "900 K": [21, 21, 20, 65]}, "c": {"300 K": [2.7, 2.4, 2.9, 19], "600 K": [6.8, 6.5, 5.3, 18], "900 K": [11, 11, 9.4, 17]}}, "undoped_seebeck_coefficient_microvolt_per_K": {"300 K": -74, "600 K": -73, "900 K": -72}, "undoped_seebeck_coefficient_with_scattering_by_density_of_states_microvolt_per_K": {"300 K": -70, "600 K": -78, "900 K": -77}, "undoped_seebeck_coefficient_by_axis_microvolt_per_K": {"a": {"300 K": -58, "600 K": -59, "900 K": -59}, "c": {"300 K": -131, "600 K": -123, "900 K": -121}}, "undoped_conductivity_over_relaxation_time_1e18_per_ohm_m_s": {"300 K": 4.1, "600 K": 10, "900 K": 18}, "undoped_conductivity_over_relaxation_time_by_axis_1e18_per_ohm_m_s": {"a": {"300 K": 4.8, "600 K": 12, "900 K": 21}, "c": {"300 K": 2.7, "600 K": 6.8, "900 K": 11}}, "undoped_carriers_of_each_sign_per_cm3": {"300 K": 2.1e+19, "600 K": 5.6e+19, "900 K": 1e+20}, "fermi_level_below_the_valence_band_top_eV": {"300 K": [0.01, 0.01, 0.08, 0.33], "600 K": [0.01, 0.01, 0.06, 0.32], "900 K": [0.0, 0.01, 0.05, 0.31]}, "conductivity_mass_in_electron_masses": {"300 K": [0.42, 0.42, 0.45, 0.54], "600 K": [0.46, 0.46, 0.47, 0.56], "900 K": [0.49, 0.49, 0.5, 0.58]}, "seebeck_mass_in_electron_masses": {"300 K": [0.91, 0.91, 0.93, 1.0], "600 K": [0.96, 0.96, 0.98, 1.0], "900 K": [1.0, 1.0, 1.0, 1.0]}, "highest_power_factor_over_relaxation_time_1e10_W_per_m_K2_s": {"300 K": 7.7, "600 K": 22, "900 K": 35}, "doping_at_that_power_factor_per_cm3": {"300 K": 2e+20, "600 K": 5e+20, "900 K": 9e+20}, "seebeck_coefficient_at_that_power_factor_microvolt_per_K": {"300 K": 74, "600 K": 87, "900 K": 90}, "with_a_coefficient_of_at_least_100_microvolt_per_K": {"highest_power_factor_over_relaxation_time_1e10_W_per_m_K2_s": {"600 K": 20, "900 K": 31}, "doping_at_that_power_factor_per_cm3": {"600 K": 3e+20, "900 K": 6e+20}, "seebeck_coefficient_at_that_power_factor_microvolt_per_K": {"600 K": 100, "900 K": 100}}, "overlap_of_these_bands_eV": 0.02}, "ground_state": {"method": "r²SCAN", "program": "dft", "energy_above_hull_meV_per_atom": 48, "magnetic_order": "none"}, "notes_on_the_results": {"notes": ["The undoped crystal's own electrons and holes change the coefficient by 10 μV/K or more up to 10²⁰ per cm³ at 300 K, up to 10²⁰ at 600 K and up to 10²⁰ at 900 K, and the second set's often at heavier doping and lower temperature too. Those values, of which some even have their sign reversed, hang on the overlap, and on giving electrons and holes the same relaxation time. r²SCAN can close a real gap. HSE06 gives these bands a gap of 0.04 eV.", "The bands have an overlap of 0.02 eV, against an overlap of 0.07 eV without spin–orbit coupling. A narrow gap or an overlap can change much with the method, and these results with it.", "Within 0.3 eV of their top, the valence bands have maxima at Γ (one valley).", "If the real crystal has a gap, even HSE06 may leave it too narrow or closed, since the structure was relaxed without one, which can move the bonds that set it.", "The undoped values hang on the overlap, and the coefficient above all on the assumption that electrons and holes have the same relaxation time.", "The highest power factor is sought among the dopings of 10¹⁷ to 10²¹ per cm³ that give the coefficient the carriers' own sign, and leave the Fermi level within 0.5 eV of the overlap. At 300, 600 and 900 K its coefficient is under 100 μV/K in size, so the carriers' own conduction of heat would leave a poor thermoelectric.", "The remaining notes are on the crystal's structure and ground state.", "Another structure of this formula, one from the Materials Project in space group I2_12_12_1, lies 41 meV per atom below the crystal.", "The ground state's bands, in r²SCAN, touch or overlap only slightly, and that functional can close a real gap."]}, "run_times": {"this_property": ["r²SCAN+SOC single point with band energies, 4 runs (4 atoms, 784 k-points): from 10 s (bands at 58 k-points) to 17 s (bands at 205 k-points) on 16 vCPUs (AMD EPYC), summing to 59 s.", "BoltzTraP2, band interpolation and Boltzmann transport (4 atoms, 10 bands, 598 irreducible k-points): 44 s on 4 vCPUs (AMD EPYC).", "BoltzTraP2, band interpolation and search for valleys (4 atoms, 10 bands, 598 irreducible k-points): 40 s on 4 vCPUs (AMD EPYC).", "Together these used 21 vCPU-minutes."]}}